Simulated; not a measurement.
{"formula": "Tl2AcPuS4", "space_group": "P2/m", "property": "electric field gradients and quadrupole couplings", "method": {"name": "r²SCAN+rVV10", "program": "dft", "known_error": "In our tests on 74 crystals, none a known magnet or with a U, 83 quadrupole couplings lay typically 10% from the measured ones, but small ones can be far off, and in four salts with nearly degenerate d orbitals Fe's Mössbauer splittings were mostly 1.6 to 3 times too large."}, "notes": ["The gradients are for atoms at rest. Vzz is the tensor's principal value of largest size. A coupling is the size of eQVzz/h, for the isotope's tabulated quadrupole moment Q (Stone, IAEA, INDC(NDS)-0833, 2021). A site's number counts its element's sites in the structure's order.", "Spin–orbit coupling is left out, which can move the gradients at and beside Tl and Pu. In our tests it moved some heavy elements' by next to nothing, and Bi's in Bi₂Se₃ by over half.", "We haven't compared a gradient at Tl1, Tl2 and Ac with measurement, so the known error doesn't cover it.", "The gradients are those of the magnetic state, whose order, uneven filling of the orbitals or slight distortion can give a site a gradient or an asymmetry that the structure's symmetry forbids. Where it makes a site's atoms differ, the largest is given. An NQR line leaves out the hyperfine field of that order, which would split it.", "The remaining notes are on the crystal's structure and ground state.", "A partly filled 5f shell has several states in r²SCAN, and a calculation can end in one that is up to 0.1 eV per atom above the lowest, with another gap and another ranking of the magnetic orders.", "r²SCAN puts the filled 5f levels of plutonium too high and the empty ones too low, so the real gap may be much wider than r²SCAN's.", "With spin–orbit coupling a gap in r²SCAN+rVV10 is usually too narrow, so it needn't be nearer the real one than the gap without.", "r²SCAN+rVV10 can choose the wrong magnetic order, or give one to a crystal that really has none."], "caution": "The crystal's structure or ground state is in some doubt; see the notes after the results.", "structure": {"cell": {"a": 7.4, "b": 4.255, "c": 7.75, "beta": 108.55}, "sites": [["Tl", "1a", 0, 0, 0], ["Tl", "1e", 0.5, 0.5, 0], ["Ac", "1f", 0, 0.5, 0.5], ["Pu", "1g", 0.5, 0, 0.5], ["S", "2m", 0.2515, 0, 0.7115], ["S", "2n", 0.2789, 0.5, 0.2957]], "relaxed_in": "r²SCAN+rVV10", "starting_structure": "a calculated one from the Alexandria database"}, "values": {"sites": {"Tl1": {"Vzz_1e21_V_per_m2": -4.77, "asymmetry": 0.06}, "Tl2": {"Vzz_1e21_V_per_m2": -5.42, "asymmetry": 0.13}, "Ac": {"Vzz_1e21_V_per_m2": 17.1, "asymmetry": 0.48}, "Pu": {"Vzz_1e21_V_per_m2": null}, "S1": {"Vzz_1e21_V_per_m2": 1.73, "asymmetry": 0.4, "Vzz_axis": "along c", "isotope": "33S", "quadrupole_coupling_size_MHz": 2.91, "highest_NQR_line_MHz": 1.49}, "S2": {"Vzz_1e21_V_per_m2": -1.89, "asymmetry": 0.57, "Vzz_axis": "at 77° to its shortest bond (to Pu)", "isotope": "33S", "quadrupole_coupling_size_MHz": 3.17, "highest_NQR_line_MHz": 1.67}}}, "ground_state": {"method": "r²SCAN+rVV10", "program": "dft", "energy_above_hull_meV_per_atom": 37, "magnetic_order": "ferromagnetic", "kind_of_order_is_decided_in_this_method": false}, "notes_on_the_results": {"notes": ["In 10²¹ V/m², Vzz comes out as +10.2 (asymmetry 0.59) at Pu. That isn't given as a value, since the f shell may be partly filled, and this calculation can't be relied on for which of its orbitals are filled.", "By Löwdin's projections, S1's p orbital along the axis of Vzz holds 1.52 electrons, and the two across it 1.55 each on average; S2's p orbital along the axis of Vzz holds 1.56 electrons, and the two across it 1.53 each on average. These counts move charge from anions to cations, so they compare only between sites with like neighbours, and to about 0.03 electron. In our tests an imbalance of under 0.2 electron followed the gradient poorly.", "The remaining notes are on the crystal's structure and ground state.", "The ground state's moments on plutonium are the spins alone, without the orbital moments that spin–orbit coupling brings. The real moments on plutonium, and their order, may be quite different, or they may vanish.", "The magnetic order is undecided, since the lowest states are too close to rank with confidence."]}, "run_times": {"this_property": ["r²SCAN+rVV10 single point with electric field gradients (8 atoms, 210 k-points, spin-polarised): 32 s on 16 vCPUs (AMD EPYC).", "r²SCAN+rVV10 single point (8 atoms, 210 k-points, spin-polarised): 66 s on 16 vCPUs (Intel Xeon).", "Together these used 26 vCPU-minutes."]}}